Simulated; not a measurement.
{"formula": "Tb3Ni6Al2", "space_group": "Im-3m", "property": "Bader charges", "method": {"name": "r²SCAN, with Bader's analysis of the density", "program": "our DFT code", "known_error": "In our tests on ten compounds of lanthanides with 4f in the core, our DFT code's charge on the lanthanide was 0.03 to 0.08 e higher than VASP's, and no other element's differed by more."}, "notes": ["A Bader charge is not an oxidation state: in a salt it's usually smaller, and in an alloy it also counts how the atoms share the space.", "Our own script averages the atoms' charges, and gives any maximum of the density on a bond between two like atoms of a non-metal or metalloid to those atoms.", "Electrons between the atoms, as in an electride, count as an atom's unless the density has a maximum there.", "The remaining notes are on the crystal's structure and ground state.", "Tb is calculated as trivalent, with its 4f electrons held in the core, so their moment and levels are left out. Its PAW file is pslibrary's, regenerated with an added f projector that was set by agreement with VASP."], "values": {"mean_charges_e": {"Tb": 1.28, "Ni": -1.01, "Al": 1.14}, "mean_basin_volumes_Å3": {"Tb": 18.4, "Ni": 16.2, "Al": 11.1}, "electrons_outside_the_atoms_per_formula_unit": 0.03}, "structure": {"cell": {"a": 8.877}, "sites": [["Tb", "12e", 0.2941, 0, 0], ["Ni", "24h", 0, 0.3339, 0.3339], ["Al", "8c", 0.25, 0.25, 0.25]], "relaxed_in": "r²SCAN", "starting_structure": "a calculated one from the Materials Project"}, "ground_state": {"method": "r²SCAN", "program": "our DFT code", "energy_above_hull_meV_per_atom": 0, "magnetic_order_without_4f_moments": "none"}, "notes_on_the_results": {"notes": ["The density has maxima away from the nuclei, whose 0.03 electrons per formula unit belong to no atom."]}, "run_times": {"this_property": ["Our DFT code, r²SCAN single point with Bader charges (22 atoms, 7×7×7 k-mesh): 56 s on 4 vCPUs (AMD EPYC)."]}}